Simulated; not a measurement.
{"material": "amorphous C₈₃N₉Si₈ at 2.709 g/cm³", "family": "covalent amorphous films", "design": {"base": "C", "second": "N", "second_percent": 9, "third": "Si", "third_percent": 8, "fourth": null, "fourth_percent": 0, "packing": 81}, "nominal_atomic_percent": {"C": 83.0, "N": 9.0, "Si": 8.0}, "method": "One cell of this glass, which learned potentials quenched from the melt and DFT then relaxed. One cell's values scatter about the glass's. Springs hindered gas molecules from forming while it was hot, and where there is Si they also hinder any O from bonding to C or H. The density is an input. So fast a quench leaves far more dangling bonds than a real film has, and the composition may really crystallise or unmix. VASP then calculated the cells in r²SCAN+rVV10 at one k-point, without spin. A cell counts as relaxed if no force is over 0.15 eV/Å. A learned potential proposes how the ions follow a strain or a field, and directions in which it slides are pinned. That can leave one cell's modulus a fifth too high. The moduli are Voigt's averages, an upper bound. Neighbours are counted within 0.4 Å of the sum of their covalent radii but not across four-membered rings, and their means are over the atoms other than hydrogen. The mean bond length averages each kind of bond's median, and leaves out bonds to hydrogen. The formation energy is from the elements' crystals and molecules, whose runs had their own cutoff and k-meshes, with no correction. The electrons' responses are plain r²SCAN's. The spectrum is of independent electrons on a finer mesh, with the empty bands raised by HSE06's shift. The index is at 633 nm, from ε∞ in a finite field, with that spectrum's dispersion. A defect's absorption can pull a cell's index below √ε∞.", "check_against_measurements": {"summary": "Against measurements on deposited films, at their measured densities, this method's mean error, and its root-mean-square error in a change, were: Young's modulus 15% high and 31% (9 cases, and 4 with no value); index 31% high and 76% (10 cases, and 7 with no value); dielectric constant κ 4% low and 23% (13 cases, and 1 with no value). Over amorphous materials of all sorts, they were 1% high and 2% for 50 bond lengths, and 1% high and 13% for 53 coordination numbers. The index did no better than predicting no change. No formation energy or thermal conductivity was compared.", "properties": {"Young's modulus": {"bar": "missed, with an error in a change of 31%, against a bar of 22% and 143% for predicting no change", "least_change_taken_as_resolved": "37%"}, "dielectric constant κ": {"bar": "missed, with an error in a change of 23%, against a bar of 15% and 40% for predicting no change", "least_change_taken_as_resolved": "27%"}, "mean bond length": {"bar": "missed, with an error in a change of 2.7% among films, against a bar of 2% and 22% for predicting no change", "least_change_taken_as_resolved": "4%"}, "mean coordination number": {"bar": "missed, with an error in a change of 13% (15% among films), against a bar of 10% and 69% for predicting no change", "least_change_taken_as_resolved": "17%"}}, "failed": {"refractive index": "an error in a change of 76%, against a bar of 3.5% and 18% for predicting no change"}}, "atoms_in_the_cell": {"C": 86, "N": 10, "Si": 8}, "density_g_per_cm3": 2.709, "youngs_modulus_gpa": 345.03, "mean_coordination": 3.308, "mean_bond_length_angstrom": 1.536, "formation_energy_ev_per_atom": 0.483, "pressure_gpa": 5.057, "bulk_modulus_gpa": 226.577, "shear_modulus_gpa": 138.433, "hse06_gap_between_levels_at_gamma_ev": 0.512, "failures": ["It gave no response to a field. Its gap in r²SCAN is under 0.25 eV, which is too narrow for a finite field."], "structure_from_the_learned_potential": {"cubic_cell_side_angstrom": 9.498, "positions_angstrom": {"C": [[8.835, 8.865, 7.822], [0.259, 2.381, 5.256], [0.959, 2.507, 4.085], [5.715, 9.014, 3.965], [1.693, 1.133, 1.749], [6.034, 1.136, 0.524], [3.449, 4.743, 6.076], [3.573, 3.441, 6.534], [9.002, 5.254, 1.171], [8.42, 2.926, 5.351], [1.128, 0.024, 9.219], [9.336, 5.158, 8.348], [5.565, 2.413, 7.283], [2.115, 6.943, 6.614], [1.864, 2.41, 8.499], [9.236, 9.012, 1.543], [7.088, 0.834, 5.358], [7.108, 9.035, 5.883], [7.964, 2.482, 1.434], [4.442, 5.07, 5.142], [4.287, 8.604, 3.693], [0.058, 7.699, 8.257], [6.02, 0.958, 4.309], [1.169, 9.412, 1.194], [8.475, 4.116, 6.246], [6.404, 3.602, 9.295], [3.709, 0.581, 0.191], [7.622, 1.901, 6.043], [4.866, 2.775, 3.719], [7.012, 9.49, 0.855], [3.762, 0.834, 5.469], [7.434, 4.974, 5.743], [9.291, 4.018, 7.352], [8.918, 4.193, 3.343], [5.35, 1.206, 1.825], [4.866, 1.124, 7.651], [7.834, 3.392, 3.985], [7.619, 2.216, 8.516], [1.554, 4.192, 2.166], [1.676, 0.791, 6.365], [1.991, 1.559, 4.04], [2.572, 5.548, 6.948], [6.284, 8.25, 5.081], [2.269, 4.802, 8.061], [8.349, 5.126, 0.001], [2.335, 0.82, 8.731], [0.608, 3.616, 3.177], [1.376, 8.037, 8.807], [2.396, 0.86, 2.934], [9.019, 1.976, 8.781], [6.939, 2.33, 0.322], [0.929, 4.963, 0.958], [1.202, 5.058, 9.072], [7.874, 6.984, 6.982], [7.842, 8.432, 6.942], [6.031, 6.923, 5.346], [4.876, 0.867, 9.036], [8.364, 9.482, 0.545], [0.684, 1.75, 6.458], [9.227, 2.491, 0.744], [2.581, 0.163, 7.384], [1.193, 7.022, 5.668], [6.912, 4.937, 9.33], [7.028, 2.141, 7.309], [3.481, 9.446, 2.813], [2.919, 3.372, 7.933], [3.987, 3.385, 8.995], [3.812, 7.711, 7.965], [9.167, 0.426, 8.835], [4.895, 2.848, 5.982], [3.971, 7.257, 4.023], [6.754, 4.395, 4.531], [6.024, 1.897, 3.025], [7.384, 2.524, 2.761], [3.911, 0.574, 6.833], [4.15, 0.542, 1.671], [4.828, 6.419, 4.8], [5.256, 3.359, 8.482], [5.335, 3.882, 4.866], [8.499, 5.392, 2.58], [4.752, 1.731, 4.889], [2.436, 8.042, 7.644], [0.467, 2.561, 7.738], [8.968, 6.539, 7.798], [7.057, 6.236, 6.13], [2.411, 0.921, 5.197]], "N": [[2.757, 4.651, 2.822], [4.96, 7.651, 7.881], [6.281, 7.01, 2.217], [3.588, 6.877, 1.219], [3.494, 3.325, 0.747], [5.357, 4.84, 2.058], [6.123, 5.951, 9.237], [1.442, 6.996, 2.429], [0.317, 6.991, 4.851], [8.652, 8.42, 2.649]], "Si": [[1.63, 2.772, 0.878], [2.954, 6.345, 2.805], [2.105, 7.753, 1.033], [6.863, 8.545, 2.423], [6.66, 5.496, 2.946], [5.189, 6.309, 1.075], [9.452, 6.967, 3.176], [4.119, 3.749, 2.315]]}}, "structure_relaxed_by_dft": {"cubic_cell_side_angstrom": 9.498, "positions_angstrom": {"C": [[8.825, 8.898, 7.808], [0.287, 2.378, 5.288], [0.963, 2.493, 4.096], [5.701, 9.018, 3.966], [1.693, 1.118, 1.727], [6.021, 1.119, 0.518], [3.394, 4.731, 6.029], [3.56, 3.455, 6.523], [9.011, 5.269, 1.195], [8.446, 2.905, 5.38], [1.119, 0.049, 9.194], [9.351, 5.196, 8.366], [5.539, 2.376, 7.249], [2.103, 6.944, 6.616], [1.889, 2.41, 8.504], [9.232, 9.022, 1.537], [7.019, 0.838, 5.36], [7.078, 9.04, 5.898], [7.96, 2.455, 1.476], [4.441, 5.075, 5.122], [4.28, 8.595, 3.709], [0.05, 7.745, 8.226], [5.977, 0.957, 4.32], [1.176, 9.399, 1.166], [8.501, 4.11, 6.268], [6.556, 3.537, 9.156], [3.696, 0.594, 0.186], [7.597, 1.896, 6.055], [4.851, 2.782, 3.714], [7.012, 9.484, 0.831], [3.732, 0.84, 5.455], [7.444, 4.95, 5.765], [9.335, 4.035, 7.363], [8.93, 4.201, 3.372], [5.343, 1.183, 1.84], [4.87, 1.096, 7.625], [7.845, 3.373, 4.002], [7.591, 2.415, 8.531], [1.566, 4.158, 2.17], [1.67, 0.772, 6.384], [1.942, 1.495, 4.031], [2.547, 5.544, 6.924], [6.301, 8.229, 5.049], [2.288, 4.819, 8.076], [8.365, 5.178, 0.014], [2.339, 0.828, 8.719], [0.628, 3.623, 3.207], [1.362, 8.065, 8.778], [2.371, 0.828, 2.92], [9.002, 2.047, 8.805], [6.92, 2.291, 0.378], [0.941, 4.954, 0.974], [1.229, 5.095, 9.09], [7.871, 6.986, 6.984], [7.814, 8.441, 6.95], [6.103, 6.89, 5.25], [4.866, 0.86, 9.038], [8.36, 0.0, 0.528], [0.707, 1.753, 6.494], [9.23, 2.514, 0.789], [2.597, 0.136, 7.385], [1.16, 7.056, 5.685], [6.941, 4.956, 9.308], [7.008, 2.112, 7.296], [3.48, 9.437, 2.809], [2.942, 3.392, 7.948], [4.049, 3.371, 8.989], [3.824, 7.671, 7.931], [9.143, 0.478, 8.821], [4.883, 2.844, 5.973], [3.932, 7.28, 4.082], [6.767, 4.361, 4.551], [6.003, 1.884, 3.043], [7.375, 2.495, 2.793], [3.92, 0.538, 6.811], [4.151, 0.521, 1.666], [4.83, 6.391, 4.789], [5.308, 3.308, 8.44], [5.348, 3.872, 4.867], [8.513, 5.414, 2.617], [4.707, 1.741, 4.879], [2.441, 8.037, 7.642], [0.492, 2.589, 7.766], [8.963, 6.559, 7.779], [7.081, 6.222, 6.107], [2.37, 0.851, 5.187]], "N": [[2.769, 4.661, 2.816], [4.971, 7.548, 7.808], [6.3, 7.026, 2.209], [3.589, 6.892, 1.225], [3.545, 3.322, 0.746], [5.376, 4.852, 2.084], [6.06, 5.873, 9.248], [1.433, 6.998, 2.426], [0.258, 7.05, 4.886], [8.666, 8.473, 2.658]], "Si": [[1.669, 2.778, 0.875], [2.95, 6.356, 2.831], [2.077, 7.704, 0.995], [6.848, 8.574, 2.411], [6.664, 5.523, 2.99], [5.19, 6.299, 1.097], [9.453, 7.002, 3.199], [4.131, 3.762, 2.309]]}}, "run_times": ["melt and quenches on learned NEPs in LAMMPS, and an anneal on PET-MAD-S 1.6, 6 runs (97 to 104 atoms): 4,997 to 5,480 s each on 4 vCPUs (AMD EPYC).", "r²SCAN+rVV10 relaxation in VASP, 3 runs (97 to 104 atoms): 425 to 1,344 s each on 16 vCPUs (AMD EPYC).", "r²SCAN response to a field in VASP, with no result: 48 s on 16 vCPUs (AMD EPYC).", "r²SCAN+rVV10 elastic constants in VASP, 3 runs (97 to 104 atoms): 599 to 1,023 s each on 16 vCPUs (AMD EPYC).", "HSE06 levels in VASP, 2 runs (97 to 104 atoms): 71 to 227 s each on 16 vCPUs (AMD EPYC).", "r²SCAN optical spectrum in VASP, 2 runs (97 to 104 atoms): 265 to 329 s each on 16 vCPUs (AMD EPYC).", "r²SCAN response to a field in VASP (97 atoms): 2,366 s on 16 vCPUs (AMD EPYC).", "r²SCAN+rVV10 force constants in VASP (97 atoms): 438 s on 16 vCPUs (AMD EPYC)."]}